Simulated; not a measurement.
{"formula": "SrCoN", "space_group": "Pnma", "property": "relaxed structure and formation energy", "method": {"name": "r²SCAN", "program": "dft", "known_error": "On magnetic metals in our tests, it missed measured formation enthalpies by 0.08 eV per atom and volumes by 2% on average. Its competing phases and elements may have used any of our builds. Put on one zero, their energies agreed within 0.13 meV per atom in nine of ten, but about one magnetic run in fifty ended in another state."}, "notes": ["A learned potential took the relaxation's first steps, and DFT finished it. No distortion of lower symmetry was looked for, except any that an order of spins or orbitals brings, so the crystal may be unstable against one.", "The hull is built from a list of measured and predicted phases of these elements, in the same method. Most of those were relaxed by a learned potential and then loosely by DFT, which in a few left the potential's cell as it was.", "In our tests the cohesive energies of 22 transition metals missed by 0.4 eV per atom on average, and a compound carries its elements' errors in proportion.", "The states at the Fermi level are averaged over about 0.1 eV.", "r²SCAN can give a metal moments that are too large, or that the real one lacks, and can choose the wrong order."], "caution": "Some of these results are doubtful; see the notes after them.", "structure": {"cell": {"a": 9.004, "b": 4.584, "c": 5.309}, "sites": [["Sr", "4c", 0.1586, 0.25, 0.4839], ["Co", "4a", 0, 0, 0], ["N", "4c", 0.419, 0.25, 0.7313]], "relaxed_in": "r²SCAN", "before_relaxation": {"source": "a calculated one from the Alexandria database", "space_group": "Pnma", "cell": {"a": 9.052, "b": 4.607, "c": 5.273}, "sites": [["Sr", "4c", 0.1582, 0.25, 0.4773], ["Co", "4a", 0, 0, 0], ["N", "4c", 0.4178, 0.25, 0.7324]]}}, "values": {"formation_energy_eV_per_atom": -0.564, "energy_above_hull_meV_per_atom": 31, "cohesive_energy_eV_per_atom": 4.33, "band_gap_eV": 0.0, "states_at_fermi_level_per_eV_per_atom": 0.24, "unenhanced_sommerfeld_coefficient_mJ_per_K2_per_mol_of_atoms": 0.56, "density_g_per_cm3": 4.87, "volume_Å3_per_atom": 18.26, "magnetic_order": "ferromagnetic", "kind_of_order_is_decided_in_this_method": true, "net_moment_μB_per_formula_unit": 1.78, "dimensions_of_bonding": 3, "is_polar": false, "nearest_neighbours_Å": {"Co–N": 1.83, "Sr–N": 2.63}, "neighbours": {"Sr": "4 N (1 at 2.63, 1 at 2.69 and 2 at 2.75 Å) and 6 Co (2 at 3.15, 2 at 3.28 and 2 at 3.30 Å)", "Co": "2 N at 1.83 Å (180° apart), 2 Co at 2.29 Å and 6 Sr (2 at 3.15, 2 at 3.28 and 2 at 3.30 Å)", "N": "2 Co at 1.83 Å (77° apart) and 4 Sr (1 at 2.63, 1 at 2.69 and 2 at 2.75 Å) [NCo₂Sr₄ octahedron, angles 77 to 113°]"}, "shortest_distances_of_other_pairs_Å": {"Sr–Sr": 3.67}, "lowest_mixture_of_other_formulas": [{"formula": "Sr3Co2N3", "space_group": "I4/mmm", "share_of_atoms": 0.889, "formation_energy_eV_per_atom": -0.659, "structure_is_from": "our own calculations"}, {"formula": "Co", "share_of_atoms": 0.111}], "energy_above_that_mixture_meV_per_atom": 22}, "notes_on_the_results": {"notes": ["Through its 4 N, Sr shares edges with 2 Sr, and corners with 8 Sr (Sr–N–Sr 91 to 174°). That count leaves out Co.", "The formation energy is relative to fcc Sr (ferromagnetic in r²SCAN, unlike the real metal; the moments lower that metal by about 8 meV per Sr atom), ferromagnetic fcc Co (lower in r²SCAN than its usual form) and N₂ molecules.", "The crystal lies 31 meV per atom above another structure of this formula, one from our own calculations in space group P4/mmm. That structure has a formation energy of −0.595 eV per atom and 17.3 Å³ per atom, and is listed with 3 atoms in its primitive cell. On its own mesh of k-points, that structure's gap is 0.1 eV in r²SCAN (a full calculation may find another magnetic order, and a gap that differs by about 1 eV).", "Its electrons could fill whole bands, but these overlap the next by at least 0.95 eV.", "Without a U, r²SCAN may turn an insulating nitride with moments into a metal: in our tests HSE06 opened a gap of over 0.3 eV in 12 of 40 such metals."]}, "run_times": {"relaxation_and_ground_state": ["The learned potential PET-OMat, first guess at the structure, which DFT may not use (12 atoms): 10 s on 4 vCPUs (AMD EPYC).", "r²SCAN single point, 7 runs (12 atoms): from 7 s (144 k-points, light settings) to 20 s (150 k-points, spin-polarised, light settings) on 4 vCPUs, summing to 1.9 min.", "r²SCAN single point, 22 runs (spin-polarised): from 8 s (12 atoms, 144 k-points, light settings) to 41 s (24 atoms, 196 k-points) on 16 vCPUs (AMD EPYC), summing to 6.1 min.", "r²SCAN relaxation, 4 runs (12 atoms, spin-polarised): from 14 s (96 k-points, 5 steps) to 28 s (392 k-points, 5 steps) on 16 vCPUs (AMD EPYC), summing to 86 s.", "r²SCAN single point with band energies (12 atoms, 392 k-points, bands at 195 k-points, spin-polarised): 26 s on 16 vCPUs (AMD EPYC).", "Together these used 2.3 vCPU-hours."]}}